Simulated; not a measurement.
{"material": "K(110) on YSi(010) (CrB structure)", "family": "metal films on silicides and a germanide", "design": {"metal": "K(110)", "substrate": "YSi(010)"}, "interface": "K(110) on YSi(010) (CrB structure)", "metal_structure": "bcc", "model": "A clean film on a clean face, at 0 K. It is strained to a common cell with at least six of its atoms to a layer, and never to a smaller one or a multiple of that, even where the two lattices match, so it usually meets the face at many different sites. The work of adhesion is the work to part them, or twice the metal's surface energy if that is less. The contact angle follows from it by the Young–Dupré equation.", "method": "r²SCAN+rVV10 with PAW at 450 eV, in the DFT code. The learned potential PET-MAD searched for the face's reconstruction and the film's placing, and DFT relaxed the lowest that it found, with the ceramic's lower half held and the film's outer layers rigid. There is no dipole correction. Each material's crystal and surface energy, and an insulator's band edges, were calculated once beforehand, and aren't among this design's timed runs.", "check_against_measurements": {"summary": "No measurement of wetting was found for these crystals, so the values are unchecked. On insulating oxides and halides, the same method's changes were 0.73 J/m² off, against 0.84 for predicting none.", "properties": {}}, "work_of_adhesion_J_per_m2": 0.26, "work_to_part_J_per_m2": 0.57, "work_to_part_before_sides_relax_J_per_m2": 0.59, "work_to_part_by_PET_MAD_J_per_m2": 0.43, "given_back_as_sides_relax_J_per_m2": {"film": 0.01, "ceramic": 0.01}, "contact_angle_degrees": 0, "metal_surface_energy_J_per_m2": 0.13, "ceramic_surface_energy_mean_of_both_faces_J_per_m2": 1.23, "first_layer_above_highest_ceramic_atom_angstrom": 3.22, "first_layer_to_nearest_ceramic_atom": {"K–Y": {"least_angstrom": 3.99, "mean_angstrom": 4.09, "film_atoms": 6, "film_atoms_near_the_least": 6, "near_means_within_angstrom": 0.35}, "K–Si": {"least_angstrom": 3.83, "mean_angstrom": 3.97, "film_atoms": 6, "film_atoms_near_the_least": 5, "near_means_within_angstrom": 0.35}}, "in_the_top_angstrom_of_a_cell_of_the_bare_face": "1 Y and 1 Si", "area_angstrom2": 114.7, "film_principal_strains": [0.0066, -0.0444], "angle_as_laid_between_film_shortest_in_plane_bond_and_face_shortest_repeat_degrees": 0.0, "k_mesh": [3, 2, 1], "crystals": ["YSi is indexed in Cmcm, with a = 4.275 Å, b = 10.536 Å, c = 3.833 Å, as DFT relaxed it. It started from the Materials Project's entry mp-9972, which PET-MAD relaxed first."], "structure_relaxed_by_PET_MAD": {"cell_angstrom": [[-4.275, -7.666, 0.0], [12.825, -3.833, 0.0], [0.0, 0.0, 33.772]], "elements": ["Y", "Y", "Y", "Y", "Y", "Y", "Y", "Si", "Si", "Si", "Si", "Si", "Si", "Si", "Si", "Si", "Si", "Si", "Si", "Si", "Si", "Y", "Y", "Y", "Y", "Y", "Y", "Y", "Y", "Y", "Y", "Y", "Y", "Y", "Y", "Si", "Si", "Si", "Si", "Si", "Si", "Si", "Si", "Si", "Si", "Si", "Si", "Si", "Si", "Y", "Y", "Y", "Y", "Y", "Y", "Y", "K", "K", "K", "K", "K", "K", "K", "K", "K", "K", "K", "K", "K", "K", "K", "K", "K", "K", "K", "K", "K", "K", "K", "K"], "positions_angstrom": [[8.55, -4.792, 5.5], [4.275, -4.792, 5.5], [-0.0, -4.792, 5.5], [4.275, -8.625, 5.5], [-0.0, -8.625, 5.5], [-0.0, -0.958, 5.5], [8.55, -8.625, 5.5], [6.412, -6.708, 6.094], [2.137, -6.708, 6.094], [-2.138, -6.708, 6.094], [6.412, -2.875, 6.094], [2.137, -2.875, 6.094], [10.687, -6.708, 6.094], [6.412, -10.541, 6.094], [6.412, -4.791, 7.699], [2.137, -4.791, 7.699], [-2.138, -4.791, 7.699], [2.137, -8.624, 7.699], [2.137, -0.958, 7.699], [10.687, -4.791, 7.699], [6.412, -8.624, 7.699], [8.55, -6.708, 8.384], [4.275, -6.708, 8.384], [-0.0, -6.708, 8.384], [8.55, -2.875, 8.384], [4.275, -2.875, 8.384], [-0.0, -2.875, 8.384], [8.55, -10.541, 8.384], [6.405, -4.798, 10.705], [2.138, -4.791, 10.706], [-2.134, -4.79, 10.704], [2.133, -8.629, 10.706], [2.141, -0.956, 10.705], [10.686, -4.794, 10.702], [6.406, -8.629, 10.703], [8.543, -6.712, 11.4], [4.265, -6.713, 11.402], [0.002, -6.704, 11.402], [8.538, -2.88, 11.4], [4.271, -2.875, 11.406], [0.005, -2.872, 11.402], [8.55, -10.539, 11.4], [8.542, -4.802, 12.97], [4.268, -4.8, 12.974], [0.007, -4.786, 12.976], [4.264, -8.636, 12.977], [0.002, -8.623, 12.974], [0.005, -0.953, 12.973], [8.548, -8.628, 12.974], [6.402, -6.726, 13.64], [2.136, -6.712, 13.662], [-2.13, -6.695, 13.639], [6.404, -2.893, 13.658], [2.141, -2.862, 13.661], [10.691, -6.699, 13.625], [6.403, -10.552, 13.619], [4.386, -9.273, 16.906], [-0.004, -12.649, 16.887], [8.494, -11.206, 16.953], [4.288, -13.863, 17.01], [12.817, -12.264, 16.887], [8.422, -15.679, 16.903], [2.145, -11.167, 20.705], [2.108, -6.73, 20.702], [6.402, -12.487, 20.79], [6.4, -7.994, 20.75], [10.667, -13.802, 20.709], [10.631, -9.326, 20.72], [4.258, -9.638, 24.524], [-0.016, -12.832, 24.524], [8.534, -10.916, 24.524], [4.258, -14.11, 24.524], [12.809, -12.193, 24.524], [8.534, -15.388, 24.524], [2.121, -11.235, 28.272], [2.121, -6.763, 28.272], [6.396, -12.513, 28.272], [6.396, -8.041, 28.272], [10.671, -13.79, 28.272], [10.671, -9.318, 28.272]]}, "structure_relaxed_by_DFT": {"cell_angstrom": [[-4.275, -7.666, 0.0], [12.825, -3.833, 0.0], [0.0, 0.0, 33.772]], "elements": ["Y", "Y", "Y", "Y", "Y", "Y", "Y", "Si", "Si", "Si", "Si", "Si", "Si", "Si", "Si", "Si", "Si", "Si", "Si", "Si", "Si", "Y", "Y", "Y", "Y", "Y", "Y", "Y", "Y", "Y", "Y", "Y", "Y", "Y", "Y", "Si", "Si", "Si", "Si", "Si", "Si", "Si", "Si", "Si", "Si", "Si", "Si", "Si", "Si", "Y", "Y", "Y", "Y", "Y", "Y", "Y", "K", "K", "K", "K", "K", "K", "K", "K", "K", "K", "K", "K", "K", "K", "K", "K", "K", "K", "K", "K", "K", "K", "K", "K"], "positions_angstrom": [[8.55, -4.792, 5.5], [4.275, -4.792, 5.5], [-0.0, -4.792, 5.5], [4.275, -8.625, 5.5], [-0.0, -8.625, 5.5], [-0.0, -0.958, 5.5], [8.55, -8.625, 5.5], [6.412, -6.708, 6.094], [2.137, -6.708, 6.094], [-2.138, -6.708, 6.094], [6.412, -2.875, 6.094], [2.137, -2.875, 6.094], [10.687, -6.708, 6.094], [6.412, -10.541, 6.094], [6.412, -4.791, 7.699], [2.137, -4.791, 7.699], [-2.138, -4.791, 7.699], [2.137, -8.624, 7.699], [2.137, -0.958, 7.699], [10.687, -4.791, 7.699], [6.412, -8.624, 7.699], [8.55, -6.708, 8.384], [4.275, -6.708, 8.384], [0.0, -6.708, 8.384], [8.55, -2.875, 8.384], [4.275, -2.875, 8.384], [0.0, -2.875, 8.384], [8.55, -10.541, 8.384], [6.405, -4.793, 10.713], [2.138, -4.787, 10.718], [-2.134, -4.785, 10.71], [2.134, -8.625, 10.718], [2.141, -0.952, 10.714], [10.686, -4.789, 10.708], [6.406, -8.626, 10.709], [8.546, -6.708, 11.36], [4.268, -6.709, 11.381], [0.004, -6.703, 11.382], [8.542, -2.878, 11.37], [4.273, -2.873, 11.387], [0.005, -2.867, 11.373], [8.552, -10.536, 11.36], [8.542, -4.803, 12.964], [4.269, -4.792, 12.981], [0.004, -4.775, 12.976], [4.266, -8.636, 12.975], [0.001, -8.618, 12.982], [0.004, -0.94, 12.966], [8.548, -8.621, 12.957], [6.405, -6.724, 13.614], [2.135, -6.706, 13.642], [-2.134, -6.686, 13.616], [6.411, -2.89, 13.636], [2.135, -2.856, 13.638], [10.689, -6.694, 13.601], [6.407, -10.548, 13.599], [4.35, -9.221, 16.847], [-0.005, -12.632, 16.814], [8.52, -11.223, 16.919], [4.294, -13.822, 16.95], [12.828, -12.323, 16.811], [8.472, -15.76, 16.838], [2.142, -11.182, 20.678], [2.111, -6.739, 20.684], [6.4, -12.491, 20.796], [6.405, -7.995, 20.732], [10.661, -13.803, 20.676], [10.638, -9.32, 20.713], [4.259, -9.636, 24.52], [-0.016, -12.83, 24.52], [8.534, -10.914, 24.52], [4.259, -14.108, 24.52], [12.81, -12.191, 24.52], [8.534, -15.386, 24.52], [2.122, -11.233, 28.269], [2.122, -6.761, 28.269], [6.397, -12.511, 28.269], [6.397, -8.039, 28.269], [10.672, -13.788, 28.269], [10.672, -9.316, 28.269]]}, "work_of_adhesion_is_capped": "The calculated work to part is larger than the metal's own work of cohesion, so the work of adhesion is the latter. The work to part is the interface's, and a margin of under about 0.1 J/m² doesn't settle which would break first.", "run_times": ["search of a film's placings with PET-MAD (80 atoms): 60 s on 16 vCPUs (AMD EPYC).", "r²SCAN+rVV10 relaxation of a slab, 5 runs (24 to 80 atoms): 14 to 91 s each on 16 vCPUs (AMD EPYC, Intel Xeon)."]}